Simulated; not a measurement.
{"formula": "SnSiSe3", "space_group": "P2_1/c", "property": "point defect", "of": {"defect": "P on Si's site"}, "method": {"name": "r²SCAN+rVV10 supercell at one k-point, searched from several starting structures in PBEsol, corrected for its size, and set against HSE06's band edges", "program": "VASP 6.6.1, with our DFT code for the band edges and the permittivity, and pydefect 0.10.1 for the correction"}, "notes": ["Charges from +1 to −1 were calculated, in a supercell of 60 atoms whose images lie 10.9 Å apart. There, at one mean-value k-point, away from Γ, VASP relaxed eleven defect structures with PBEsol, and then, with r²SCAN+rVV10, the best at each charge that the defect held. A relaxation stops, often at its first step in the second functional, once it is predicted to gain under 4 meV more in the first or 8 meV in the second, and that gain is counted. One that runs out of steps may have up to 50 meV left. The size correction (after Kumagai and Oba) uses a static permittivity of 9 to 29 by axis.", "Only the nearest neighbours are listed, so longer bonds may be left out.", "The remaining notes are on the crystal's structure and ground state.", "The gap in r²SCAN+rVV10 is typically 20 to 30% too narrow, by our tests."], "caution": "Some of these results are doubtful; see the notes after them.", "structure": {"cell": {"a": 7.502, "b": 10.893, "c": 7.007, "beta": 105.83}, "sites": [["Sn", "4e", 0.1307, 0.0617, 0.2821], ["Si", "4e", 0.3125, 0.7151, 0.4887], ["Se", "4e", 0.0481, 0.6756, 0.9072], ["Se", "4e", 0.23, 0.5156, 0.4224], ["Se", "4e", 0.5102, 0.7237, 0.8065]], "relaxed_in": "r²SCAN+rVV10", "starting_structure": "a calculated one from the Alexandria database"}, "values": {"host_band_gap_eV": 2.21, "stable_charges": [1, -1], "further_charges_may_be_stable": true, "transition_levels": [{"charges": "+1/-1", "above_valence_band_eV": 0.91, "below_conduction_band_eV": 1.3}], "formation_energy_with_fermi_level_at_valence_band_top_eV": {"+1": 0.23, "-1": 2.05}, "formation_energy_with_fermi_level_in_mid_gap_eV": 0.94, "growth_for_these_energies": {"favours_the_defect": "most", "chemical_potentials_from_elements_at_0_K_eV": {"P": 0.0, "Si": -0.77}, "in_equilibrium_with": ["the phases into which the crystal would decompose, in its place", "elemental P", "solid SiSe₂ (structure by analogy)", "solid SnSe from the Materials Project", "solid SnSe₂ from the Materials Project"]}}, "ground_state": {"method": "r²SCAN+rVV10", "program": "our DFT code", "energy_above_hull_meV_per_atom": 10, "magnetic_order": "none"}, "notes_on_the_results": {"notes": ["Aligned by the mean electrostatic potential, HSE06's valence-band top lies 0.17 eV below r²SCAN+rVV10's, and its conduction-band bottom 0.19 eV above r²SCAN+rVV10's, whose gap is 1.84 eV with the supercell's settings. These values leave out spin–orbit coupling, which narrows the ground state's gap by 0.04 eV. Unless it is said below, a deep level stays put while those edges move, so its depth changes by that edge's shift.", "The level (+1/−1) takes more than one electron at once, but there the charge 0 lies 0.09 eV higher with its hole self-trapped (and its self-interaction taken out), so near that a negative U isn't shown.", "At a charge of +1, it has 4 Se at 2.19 to 2.28 Å, where Si had 4 Se at 2.25 to 2.32 Å. At a charge of −1, it has 3 Se at 2.28 to 2.33 Å, where Si had 4 Se at 2.25 to 2.32 Å (of which 1 Se is now 3.04 Å away), and lies 0.4 Å off the site.", "These energies put the crystal 10 meV per atom above its competing phases of other formulas, which is within the functional's error, so it is taken as level with them, which narrows the chemical potentials' range or fixes them.", "The following capture's numbers are only for information, and aren't settled, since one of its two states is never stable. At a charge of 0 the defect can capture an electron from the conduction-band bottom, which frees 1.39 eV. The atoms then move, by 5.9 amu^½ Å in mass-weighted distance, and give 0.43 eV to phonons, so the emission peaks at 0.95 eV. Of that relaxation, 0.12 eV is the correction for the cell's size, mostly for the ions' polarisation beyond it. The motion and its forces are only those within the cell. By the forces that set off that motion, the phonons' mean energy is 23 meV, and so the Huang–Rhys factor is 19. That makes the band 0.24 eV wide at half its height in the cold, and 0.36 eV at 300 K. The two states' parabolas cross 0.52 eV up, which is the classical barrier to capture without light. Any error in HSE06's gap passes into these energies. This capture is at the level (0/−1), 0.82 eV above the valence-band top and 1.39 eV below the conduction-band bottom. That isn't among the levels above, since the state at a charge of 0 misses being stable by 0.09 eV where it comes nearest. In that state the hole traps itself. 28% of its orbital is on one Se, with 16% on one P, 12% on another Se and 10% on one Sn, up to 4.7 Å away. The first Se's bond to Si, of 2.24 Å, lengthens by 0.03 Å, and its bond to Sn, of 2.95 Å, lengthens by 0.17 Å. The Se moves 0.23 Å relative to those neighbours.", "With the Fermi level at the valence-band top, the formation energy is 1.23 eV at a charge of 0. By these runs that charge is never stable.", "With the Fermi level less than 0.16 eV below the conduction-band bottom its energy is below zero, so it would form until it had pushed the Fermi level back."], "on_the_method": {"known_error": "Twenty donors' levels were 0.15 eV from measured ones on average, but the seven deeper than 0.1 eV were 0.4 off and the worst 1.4; formation energies were 0.5 eV off for Schottky and Frenkel pairs, nearly all in halides, and a like calculation of neutral oxygen vacancies was 0.8 eV off."}}, "run_times": {"this_property": ["Our DFT code, r²SCAN single point (20 atoms, 20 k-points): 14 s on 4 vCPUs (AMD EPYC).", "Our DFT code, r²SCAN single point (20 atoms, 90 k-points): 15 s on 16 vCPUs (AMD EPYC).", "Our DFT code, r²SCAN single point with band energies, 6 runs (20 atoms): from 10 s (20 k-points, bands at 15 k-points) to 21 s (20 k-points, bands at 62 k-points) on 16 vCPUs, summing to 86 s.", "Our DFT code, r²SCAN single point with band energies (20 atoms, 20 k-points, bands at 4 k-points): 18 s on 4 vCPUs (AMD EPYC).", "Our DFT code, HSE06 single point with band energies (20 atoms, 20 k-points, bands at 4 k-points): 3.2 min on 32 vCPUs (Intel Xeon).", "Our DFT code, r²SCAN DFPT Γ-point phonons, permittivity and Born charges with their ground state (20 atoms, 36 k-points, further k-points of its own for the field's response): 4.3 min on 16 vCPUs (Intel Xeon).", "pydefect, finite-size charge corrections, 17 runs: 2 to 5 s each on 4 vCPUs, summing to 48 s.", "Its runs, timed or not, include those on the perfect crystal, and any on an element, but not those behind its hull of competing phases."]}}